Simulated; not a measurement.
{"formula": "CuV2S4", "space_group": "Fd-3m", "property": "sound speeds, the Debye temperature, and rough estimates of the thermal conductivity", "method": {"name": "Christoffel's equation for sound, starting from the crystal as relaxed in r²SCAN", "program": "VASP 6.6.1", "in_general": "The elastic constants, from strained cells in the ground state's own method, give the speeds and the Debye temperature. Cahill's model gives the conductivity of a glass, and Slack's formula a rough one for the crystal, with no scattering calculated and the anharmonicity guessed from Poisson's ratio. In our test on 51 measured crystals, with r²SCAN's elastic constants, Slack's was typically off by a factor of 2.6, either way. The ground state's own program gives the stresses. Our own scripts fit the elastic constants to them, and apply the published formulas.", "caveats": ["The ground state's runs didn't search the filling of the open d or f shell, so a state of lower energy, perhaps with a gap, may have been missed."]}, "structure": {"origin_choice": 2, "cell": {"a": 9.86}, "sites": [["Cu", "8a", 0.125, 0.125, 0.125], ["V", "16d", 0.5, 0.5, 0.5], ["S", "32e", 0.2557, 0.2557, 0.2557]], "relaxed_in": "r²SCAN", "starting_structure": "a calculated one from the Materials Project"}, "values": {"longitudinal_sound_speed_of_a_polycrystal_in_km/s": null, "shear_sound_speed_of_a_polycrystal_in_km/s": null, "Debye_mean_of_the_sound_speeds_in_km/s": null, "highest_sound_speed_in_any_direction_in_km/s": null, "lowest_sound_speed_in_any_direction_in_km/s": null, "acoustic_impedance_of_a_polycrystal_in_MRayl": null, "Debye_temperature_from_the_elastic_constants_in_K": null, "least_lattice_thermal_conductivity_at_300_K_by_Cahill's_model_in_W/(m_K)": null, "lattice_thermal_conductivity_at_300_K_by_Slack's_formula_in_W/(m_K)": null}, "notes_on_the_results": {"notes": ["Sound, from the elastic constants by VASP's r²SCAN: not settled. A strained cell lies 1.5 meV per atom lower than it would if its stress were linear in the strain, so the stresses give no reliable elastic constants. That can happen where a strain lets an open shell's orbitals or spins settle into another state, or where the crystal is near an instability."]}, "run_times": {"this_calculation": ["The learned potential PET-OMat, finite-difference Hessian to precondition DFT's relaxation, 3 runs (14 atoms): 10 to 11 s each on 4 vCPUs (Intel Xeon), summing to 31 s.", "VASP, r²SCAN relaxation in a fixed cell for the elastic constants, 2 runs (14 atoms, 9×9×9 k-mesh, spin-polarised, 3 steps): 63 min to 2.6 h each on 32 vCPUs (AMD EPYC).", "VASP, r²SCAN relaxation in a fixed cell for the elastic constants (14 atoms, 9×9×9 k-mesh, spin-polarised, 1 step): 11 min on 16 vCPUs (AMD EPYC).", "Together these used 119 vCPU-hours."]}}